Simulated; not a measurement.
{"formula": "SrRuIn4", "space_group": "Pmma", "property": "Mössbauer parameters", "of": {"nucleus": "99Ru"}, "method": {"name": "r²SCAN", "program": "dft", "known_error": "In our tests its isomer shifts missed 11 measured ones by 0.06 mm/s on average, of a range of 1.9."}, "notes": ["The parameters are for atoms at rest. Velocities are for the γ ray of 89.4 keV. The coupling is eQVzz, for the excited level's tabulated quadrupole moment Q of +231 mb (Stone, IAEA, INDC(NDS)-0833, 2021).", "The isomer shift is against Ru metal, from the density at the nucleus by a straight line that is fitted to the measured shifts of 11 sites. Four of those are complex ions, which we calculated in salts of our own choice. We haven't compared this nucleus's calculated couplings with measured ones.", "Spin–orbit coupling is left out, which can move the gradients at and beside In. In our tests it moved some heavy elements' by next to nothing, and Bi's in Bi₂Se₃ by over half.", "Where the asymmetry is near 1, the signs and Vzz's axis say little."], "caution": "Some of these results are doubtful; see the notes after them.", "structure": {"cell": {"a": 8.641, "b": 4.371, "c": 7.739}, "sites": [["Sr", "2e", 0.25, 0, 0.3897], ["Ru", "2e", 0.25, 0, 0.8104], ["In", "2a", 0, 0, 0], ["In", "2f", 0.25, 0.5, 0.0537], ["In", "4j", 0.0702, 0.5, 0.6915]], "relaxed_in": "r²SCAN", "starting_structure": "a calculated one from the Alexandria database"}, "values": {"sites": {"Ru": {"isomer_shift_mm_per_s": -0.57, "quadrupole_coupling_mm_per_s": 0.16, "Vzz_1e21_V_per_m2": 2.03, "asymmetry": 0.92, "Vzz_axis": "along b"}}}, "ground_state": {"method": "r²SCAN", "program": "dft", "energy_above_hull_meV_per_atom": 70, "magnetic_order": "none"}, "notes_on_the_results": {"notes": ["At Ru, a coarser mesh of k-points changes the quadrupole coupling by 0.01 mm/s.", "By Löwdin's projections, Ru's d orbitals hold 7.63 electrons, and dxy + dx²−y² − (dxz + dyz)/2 − dz² is −0.01, with z along the axis of Vzz. These counts move charge from anions to cations, so they compare only between sites with like neighbours, and to about 0.03 electron. A positive imbalance makes Vzz more positive, but uneven p orbitals, which aren't counted, often outweigh it."]}, "run_times": {"this_property": ["r²SCAN single point with electric field gradients, 2 runs (12 atoms): 13 s (320 k-points) and 22 s (660 k-points) on 16 vCPUs (AMD EPYC).", "r²SCAN single point (12 atoms, 320 k-points): 18 s on 16 vCPUs (AMD EPYC).", "Together these used 14 vCPU-minutes."]}}